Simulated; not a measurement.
{"formula": "SrMgBi2", "space_group": "I4/mmm", "property": "plasma frequency and Fermi velocity", "method": {"name": "r²SCAN+rVV10", "program": "The DFT code and BoltzTraP2 26.3.1", "known_error": "In our tests on 28 metals, its plasma frequencies missed the measured ones by 13% in the median and were mostly too high, most of all in the magnets Fe and FeSn, at 1.7 and 2.6 times the measured."}, "caution": "Some of these results are doubtful; see the notes after them.", "structure": {"cell": {"a": 4.596, "c": 23.879}, "sites": [["Sr", "4e", 0, 0, 0.111], ["Mg", "4d", 0, 0.5, 0.25], ["Bi", "4c", 0, 0.5, 0], ["Bi", "4e", 0, 0, 0.3282]], "relaxed_in": "r²SCAN+rVV10", "starting_structure": "a calculated one, made by putting other elements into a structure from the Materials Project or the Crystallography Open Database and relaxing it with the learned potential PET-OMat"}, "values": {"plasma_frequency_eV": null, "rms_fermi_velocity_1e5_m_per_s": null, "resistivity_times_mean_free_path_1e-16_ohm_m2": null}, "ground_state": {"method": "r²SCAN+rVV10", "program": "dft", "energy_above_hull_meV_per_atom": 12, "magnetic_order": "none"}, "notes_on_the_results": {"notes": ["The sums over the Fermi surface are at 300 K, without spin–orbit coupling. The plasma frequency is Drude's, unscreened. All electrons are taken to have one mean free path λ, which isn't calculated. Correlations that make electrons heavier are left out. The figures below failed a check, so they are only a guide, and aren't given as values.", "The plasma frequency is 4.59 eV in the ab plane and 0.51 along c, with a root mean square of 3.76. The root-mean-square velocity is 8.01 × 10⁵ m/s. On their own k-mesh, these sums have 0.27 states per eV and atom at the Fermi level.", "The resistivity times λ is 30.3 × 10⁻¹⁶ Ω m² in the ab plane and 354 along c, with a harmonic mean of 43.6.", "These figures aren't settled: between the two densest k-meshes that were used, the lowest, the middle and the highest plasma frequency differ by 0.15, 0.38 and 0.38 eV, and their root mean square by 8%.", "These figures fail our check of the slopes at some points, where the interpolated ones are about 8% too shallow."]}, "run_times": {"this_property": ["r²SCAN+rVV10 single point with band energies (8 atoms, 243 k-points, bands at 40 k-points): 14 s on 4 vCPUs (AMD EPYC).", "r²SCAN+rVV10 single point with band energies, 6 runs (8 atoms, 243 k-points): from 10 s (bands at 87 k-points) to 15 s (bands at 528 k-points) on 16 vCPUs (AMD EPYC), summing to 76 s.", "BoltzTraP2, band interpolation and Boltzmann transport, 5 runs (8 atoms, 4 bands): from 4 s (40 irreducible k-points) to 17 s (1,380 irreducible k-points) on 4 vCPUs (AMD EPYC), summing to 45 s.", "BoltzTraP2, band interpolation and Boltzmann transport, 2 runs (8 atoms, 4 bands): 1.8 min (3,675 irreducible k-points) and 9.3 min (11,760 irreducible k-points) on 32 vCPUs.", "r²SCAN+rVV10 single point with band energies, 11 runs (8 atoms, 243 k-points): from 14 s (bands at 320 k-points) to 52 s (bands at 2,352 k-points) on 16 vCPUs (AMD EPYC), summing to 6.3 min.", "Together these used 8.0 vCPU-hours."]}}